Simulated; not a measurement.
{"material": "amorphous Sn₃₉Ga₂₂Zn₂₂Al₁₇ oxide", "nominal_atomic_percent": {"Al": 6.58, "Ga": 8.51, "O": 61.32, "Sn": 15.09, "Zn": 8.51}, "how_its_cells_were_made": "The learned potential PET-MAD-S 1.6 cooled 6 melts of about 100 atoms (starting temperature 3200 to 3600 K) at 70 to 80 K/ps, with its pressure corrected to DFT's, to 45% of their starting temperature, and then to 300 K in a few ps. VASP, in r²SCAN+rVV10 without spin, then relaxed each glass's atoms and volume at 0 K. Springs kept the hot anions from pairing. So fast a quench leaves more disorder than a real glass has, and the composition may really crystallise or unmix.", "cell": "Number 3 of 6. One cell's values scatter about the glass's.", "atoms_in_the_cell": {"Al": 7, "Ga": 9, "O": 62, "Sn": 15, "Zn": 8}, "structure": {"method": "A learned potential's quench, last relaxed in r²SCAN+rVV10 by our DFT code.", "cubic_cell_side_angstrom": 10.685, "positions_angstrom": {"Al": [[7.94, 1.75, 8.39], [7.65, 6.58, 7.21], [0.34, 4.06, 0.05], [8.12, 8.17, 1.82], [4.48, 5.37, 10.57], [9.97, 7.03, 6.07], [1.36, 9.43, 1.75]], "Ga": [[2.23, 0.96, 3.99], [7.51, 6.23, 4.08], [3.53, 5.06, 4.5], [8.47, 1.55, 5.14], [6.13, 3.53, 4.23], [10.05, 1.38, 1.89], [2.75, 2.14, 9.31], [1.99, 6.42, 2.11], [7.45, 4.88, 9.87]], "O": [[0.24, 10.56, 1.02], [6.73, 8.22, 7.2], [4.89, 4.52, 3.44], [1.28, 9.69, 6.44], [3.31, 1.41, 2.53], [6.81, 1.8, 4.16], [6.32, 10.01, 4.78], [8.09, 10.6, 8.86], [6.5, 8.77, 1.65], [5.96, 6.22, 0.4], [2.76, 8.99, 8.46], [10.3, 4.81, 3.42], [3.3, 3.59, 8.25], [9.62, 5.32, 0.26], [9.24, 5.66, 6.92], [9.62, 8.15, 7.43], [8.49, 0.71, 0.99], [0.89, 2.12, 2.84], [9.41, 0.94, 3.63], [8.24, 7.21, 5.41], [6.38, 5.52, 6.56], [4.11, 1.3, 10.21], [8.17, 3.62, 8.61], [3.75, 8.51, 5.83], [3.48, 6.12, 9.19], [4.15, 3.82, 0.79], [7.65, 4.42, 3.77], [0.92, 4.15, 6.42], [1.18, 6.83, 6.91], [2.38, 3.75, 3.9], [1.36, 10.01, 3.46], [1.61, 2.67, 10.67], [1.52, 4.84, 1.27], [5.61, 4.36, 9.37], [3.58, 6.71, 1.06], [6.48, 1.74, 9.36], [0.11, 7.91, 4.78], [7.65, 6.48, 9.0], [1.19, 7.54, 9.87], [2.2, 1.07, 7.91], [0.78, 7.76, 1.83], [0.55, 4.51, 8.98], [5.82, 7.05, 3.98], [7.4, 1.39, 6.71], [8.89, 8.38, 0.22], [1.01, 1.53, 5.35], [7.28, 3.86, 0.78], [8.23, 6.51, 2.37], [8.7, 9.23, 3.05], [5.81, 1.04, 1.57], [2.68, 6.55, 3.8], [3.63, 0.61, 5.22], [5.27, 3.02, 5.92], [9.41, 3.05, 5.62], [9.84, 1.93, 8.12], [3.6, 5.36, 6.34], [9.43, 10.58, 5.97], [9.9, 3.04, 1.08], [2.91, 9.41, 0.96], [0.1, 10.2, 8.88], [5.06, 0.05, 7.39], [5.1, 8.91, 9.85]], "Sn": [[5.63, 1.0, 5.69], [0.36, 0.72, 7.12], [10.15, 9.74, 4.25], [2.49, 3.11, 1.86], [5.06, 4.34, 7.41], [9.85, 3.9, 7.5], [0.8, 8.45, 8.15], [2.1, 5.19, 7.78], [3.22, 10.2, 6.91], [9.39, 10.25, 10.34], [0.45, 3.39, 4.53], [5.7, 8.3, 5.5], [5.73, 2.56, 0.3], [3.28, 8.04, 10.14], [8.85, 4.55, 2.03]], "Zn": [[10.37, 7.06, 0.27], [7.16, 10.64, 2.4], [5.55, 0.02, 9.28], [5.37, 7.2, 2.03], [6.58, 7.75, 9.98], [8.21, 9.53, 7.24], [4.13, 0.17, 1.23], [2.04, 7.77, 5.16]]}}, "density": {"method": "The volume that VASP's r²SCAN+rVV10 gave after the learned potential's quench.", "known_error": "It was 4% from the measured density (root mean square) in 45 oxide glasses and dense films.", "g_per_cm3": 5.6}, "thermal_conductivity": {"method": "Calculated by the harmonic theory of Allen and Feldman, in r²SCAN+rVV10 without spin, by our plane-wave PAW DFT code. That relaxed the cell's atoms again at its volume, to 0.003 eV/Å, and found its force constants by perturbation theory, at 500 eV and Γ. They were interpolated to 4×4×4 wavevectors, with the long-ranged forces of the Born charges. A mode's diffusivity sums its couplings to the others by the heat flux, and we gave that sum's delta function a Gaussian's standard deviation of 1.2 meV, which is four spacings of the lower half of the modes. The modes have Bose–Einstein statistics, and the structure is frozen at every temperature. Anharmonicity, the long free paths of sound waves, any electrons' heat and a film's interfaces are left out.", "known_error": "It usually reads low, and it failed its check on films. For about 55 bulk oxide glasses at room temperature, it gave a median 0.8 of the measured value, and 0.65 to 1.1 for eight in ten. About a quarter of those were measured as diffusivities, which we multiplied by our own heat capacities. For 19 oxide and nitride films the median was 0.8 too, but that range was 0.5 to 1.6, and it predicted the changes between one laboratory's films no better than assuming none. In–Zn and In–Ga–Zn oxides read 0.45 to 0.75, and no oxide of Hf or Zr could be checked. Other temperatures are nearly unchecked, and the cold values can be much lower still, as Si₃N₄'s was at 100 K.", "at_300_k_w_per_m_k": 0.796, "along_x_y_and_z_at_300_k_w_per_m_k": [0.839, 0.773, 0.776], "by_temperature_w_per_m_k": {"100 K": 0.424, "150 K": 0.569, "200 K": 0.67, "250 K": 0.743, "300 K": 0.796, "400 K": 0.862, "500 K": 0.899, "600 K": 0.921}}, "dielectric_response": {"method": "Perturbation theory in r²SCAN+rVV10 by our DFT code, on a shifted 2×2×2 mesh, with the ions' part from the harmonic modes at Γ. One soft mode can dominate that part in a cell.", "known_error": "These weren't themselves checked against measurements. In 356 oxide cells both constants were a median 2% above those of a method in VASP, whose static constant erred by about 25% against measured oxides. That one was 1.6 to 1.8 times too high for five of nine films with much La or Zr, and only 0.4 to 0.6 of the four highest measured constants, those of Nb₂O₅, SrTa₂O₆, LaLuO₃ and a bismuth borate.", "electronic_dielectric_constant": 3.79, "static_dielectric_constant": 14.9, "mean_born_charges_e": {"Al": 2.87, "Ga": 2.97, "O": -2.0, "Sn": 3.95, "Zn": 2.23}}, "run_times": ["r²SCAN+rVV10 relaxation, perturbation theory with a field and Allen–Feldman sums in our DFT code (101 atoms): 498 s on 16 vCPUs (AMD EPYC)."]}